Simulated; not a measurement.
{"formula": "SrNi2Si", "space_group": "Pmmn", "property": "shifts of the vibrations at Γ with pressure", "method": {"name": "harmonic modes at Γ, from force constants by perturbation theory in r²SCAN, in cells with 2% less and more volume, with the shape and atoms relaxed", "program": "The DFT code, with our own scripts for the modes and their slopes", "known_error": "In our only test on a metal, Sb, the slope was nearly twice the measured one, while in 14 insulators without moments, half of 62 measured slopes, all under 10 cm⁻¹ per GPa, were met within 0.4."}, "notes": ["A Grüneisen parameter is −d ln ν/d ln V, and a slope is that times the frequency over the bulk modulus, both at zero pressure and 0 K.", "In our tests, two codes' Grüneisen parameters differed by up to 0.15 for lines above 170 cm⁻¹, and mostly by up to 0.4 for those from 90 to 150, and none under 90 was compared. For a line near 90 cm⁻¹ that pressure softens fast, they were −5.9 and −4.4.", "In our tests on 20 non-magnetic metals in r²SCAN, 1.5 times the k-points along each axis changed the highest line's Grüneisen parameter by 3% or less in 18, and by 10 and 14% in the other two.", "The k-points can move a metal's low modes far: in our tests a denser mesh raised one by half in one metal, and made a large imaginary one real in another."], "caution": "Some of these results are doubtful; see the notes after them.", "structure": {"origin_choice": 2, "cell": {"a": 3.994, "b": 6.483, "c": 5.671}, "sites": [["Sr", "2a", 0.25, 0.25, 0.1179], ["Ni", "4e", 0.25, 0.0645, 0.6009], ["Si", "2b", 0.25, 0.75, 0.4046]], "relaxed_in": "r²SCAN", "starting_structure": "a calculated one from the Open Quantum Materials Database"}, "values": {"highest_mode_slope_cm-1_per_GPa": 6.4, "highest_mode_gruneisen_parameter": 1.23, "least_gruneisen_parameter_of_modes_from_50_cm-1": 0.49, "modes": [{"frequency_cm-1": 68, "symmetry": "B2u", "allowed_in": "infrared", "gruneisen_parameter": 3.0, "slope_cm-1_per_GPa": 2.7, "kinetic_energy_and_motion": "Sr 54%, Ni 37%"}, {"frequency_cm-1": 75, "symmetry": "B3u", "allowed_in": "infrared", "gruneisen_parameter": 1.7, "slope_cm-1_per_GPa": 1.7, "kinetic_energy_and_motion": "Sr 62%, Ni 32%"}, {"frequency_cm-1": 78, "symmetry": "B2g", "allowed_in": "Raman", "gruneisen_parameter": 1.4, "slope_cm-1_per_GPa": 1.4, "kinetic_energy_and_motion": "Sr 100%"}, {"frequency_cm-1": 117, "symmetry": "B3g", "allowed_in": "Raman", "gruneisen_parameter": 1.7, "slope_cm-1_per_GPa": 2.5, "kinetic_energy_and_motion": "Sr 97%"}, {"frequency_cm-1": 117, "symmetry": "Ag", "allowed_in": "Raman", "gruneisen_parameter": 1.7, "slope_cm-1_per_GPa": 2.7, "kinetic_energy_and_motion": "Sr 89%"}, {"frequency_cm-1": 133, "symmetry": "B2u", "allowed_in": "infrared", "gruneisen_parameter": 1.1, "slope_cm-1_per_GPa": 1.9, "kinetic_energy_and_motion": "Ni 92%"}, {"frequency_cm-1": 152, "symmetry": "Au", "allowed_in": "neither Raman nor infrared", "gruneisen_parameter": 1.4, "slope_cm-1_per_GPa": 2.8, "kinetic_energy_and_motion": "Ni 100%"}, {"frequency_cm-1": 158, "symmetry": "B1u", "allowed_in": "infrared", "gruneisen_parameter": 2.2, "slope_cm-1_per_GPa": 4.6, "kinetic_energy_and_motion": "Sr 62%, Ni 33%"}, {"frequency_cm-1": 165, "symmetry": "B3g", "allowed_in": "Raman", "gruneisen_parameter": 0.6, "slope_cm-1_per_GPa": 1.2, "kinetic_energy_and_motion": "Ni 98%"}, {"frequency_cm-1": 192, "symmetry": "B3g", "allowed_in": "Raman", "gruneisen_parameter": 1.21, "slope_cm-1_per_GPa": 3.0, "kinetic_energy_and_motion": "Ni 88%"}, {"frequency_cm-1": 198, "symmetry": "B2g", "allowed_in": "Raman", "gruneisen_parameter": 0.88, "slope_cm-1_per_GPa": 2.3, "kinetic_energy_and_motion": "Ni 75%, Si 25%"}, {"frequency_cm-1": 199, "symmetry": "Ag", "allowed_in": "Raman", "gruneisen_parameter": 0.99, "slope_cm-1_per_GPa": 2.6, "kinetic_energy_and_motion": "Ni 91%"}, {"frequency_cm-1": 216, "symmetry": "Ag", "allowed_in": "Raman", "gruneisen_parameter": 0.96, "slope_cm-1_per_GPa": 2.7, "kinetic_energy_and_motion": "Si 76%, Ni 20%"}, {"frequency_cm-1": 236, "symmetry": "B1u", "allowed_in": "infrared", "gruneisen_parameter": 0.49, "slope_cm-1_per_GPa": 1.5, "kinetic_energy_and_motion": "Si 52%, Ni 48%"}, {"frequency_cm-1": 254, "symmetry": "B1g", "allowed_in": "Raman", "gruneisen_parameter": 1.17, "slope_cm-1_per_GPa": 3.9, "kinetic_energy_and_motion": "Ni 100%"}, {"frequency_cm-1": 281, "symmetry": "B1u", "allowed_in": "infrared", "gruneisen_parameter": 1.17, "slope_cm-1_per_GPa": 4.3, "kinetic_energy_and_motion": "Ni 69%, Si 31%; stretches Ni–Si"}, {"frequency_cm-1": 284, "symmetry": "Ag", "allowed_in": "Raman", "gruneisen_parameter": 1.14, "slope_cm-1_per_GPa": 4.2, "kinetic_energy_and_motion": "Ni 81%, Si 18%"}, {"frequency_cm-1": 349, "symmetry": "B3g", "allowed_in": "Raman", "gruneisen_parameter": 1.03, "slope_cm-1_per_GPa": 4.7, "kinetic_energy_and_motion": "Si 89%; stretches Ni–Si"}, {"frequency_cm-1": 360, "symmetry": "B2u", "allowed_in": "infrared", "gruneisen_parameter": 1.1, "slope_cm-1_per_GPa": 5.2, "kinetic_energy_and_motion": "Si 79%, Ni 21%; stretches Ni–Si"}, {"frequency_cm-1": 391, "symmetry": "B3u", "allowed_in": "infrared", "gruneisen_parameter": 1.17, "slope_cm-1_per_GPa": 6.0, "kinetic_energy_and_motion": "Si 82%, Ni 18%; stretches Ni–Si"}, {"frequency_cm-1": 397, "symmetry": "B2g", "allowed_in": "Raman", "gruneisen_parameter": 1.23, "slope_cm-1_per_GPa": 6.4, "kinetic_energy_and_motion": "Si 75%, Ni 25%; stretches Ni–Si"}], "bulk_modulus_GPa": 76, "percent_change_of_axes_for_1_percent_of_volume": {"a": 0.22, "b": 0.33, "c": 0.46}}, "ground_state": {"method": "r²SCAN", "program": "dft", "energy_above_hull_meV_per_atom": 0, "magnetic_order": "none"}, "notes_on_the_results": {"notes": ["If it's really a metal, free electrons largely hide the infrared lines.", "A separate calculation of its harmonic spectrum, by frozen waves, found no imaginary mode at its own wavevectors."]}, "run_times": {"this_property": ["r²SCAN relaxation in a fixed cell, 8 runs (8 atoms, 600 k-points): from 10 s (2 steps) to 15 s (3 steps) on 16 vCPUs (AMD EPYC), summing to 1.8 min.", "r²SCAN DFPT Γ-point phonons with their ground state, 3 runs (8 atoms, 600 k-points): 9.8 to 11 min each on 16 vCPUs (AMD EPYC), summing to 30 min.", "Together these used 8.6 vCPU-hours."]}}